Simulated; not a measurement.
{"property": "formation energy and charge levels of a defect in a 2D semiconductor or insulator", "host": "monolayer WS₂ (2H)", "formula": "WS2", "defect": "Sb on a site of S", "symbol": "Sb_S", "series": ["Atoms on a site of S, in monolayer WS₂, with what is put in changing", "Monolayers with Sb on the site of an anion, with the host changing", "Sb_S in monolayer WS₂, with the biaxial strain changing"], "method": "Plane-wave PAW DFT in our DFT code, on a free-standing monolayer that repeats only in its plane, with no symmetry and no vibrations. r²SCAN+rVV10 made 61 rough relaxations in a cell of 48 sites at one k-point, from different sites, remade bonds, random moves and net spins, and from the lowest neutral shapes among 120 relaxations in the learned potential PET-MAD and in another. r²SCAN+rVV10 relaxed the lowest few at each charge in the main cell of 108 sites at Γ, and HSE06, which has no dispersion here, relaxed the lowest few of those, and each charge's shape at the next. r²SCAN+rVV10 also tried HSE06's lowest. rev-vdW-DF2 relaxed only r²SCAN+rVV10's lowest, or failing that HSE06's. Each of these three functionals has its own lattice, which is held. Forces were brought under 0.025 eV/Å. The charges from −2 to +2 were tried. The screened hybrid is a single point on HSE06's structure. It is r²SCAN with a share of exact exchange that follows the sheet's calculated screening, from 7% at short range to 100% at long range. Spin–orbit coupling is only in the values that name it, which are single points with any moment along the normal. Each listed charge's lowest state in the main cell was tested by our DFT code's search for lower electronic states. A charged cell is corrected to a lone defect by our own form of the dielectric-slab correction (after Komsa and others, Phys. Rev. X 4, 031044), with r²SCAN+rVV10's static polarisabilities and the far atoms' potentials.", "lab_check_and_known_error": "This kind missed its lab check for levels, sites and ionisation energies, and passed it for the type of doping. The levels were measured by tunnelling in Mo and W dichalcogenides on substrates, while these sheets are free, and are themselves uncertain by 0.1 to 0.35 eV. With spin–orbit shifts added, HSE06's one-electron levels missed 21 measured depths by 0.30 eV on average (14% of the gap, against a mark of 10%), mostly by being shallower, and ordered 87% of clearly different pairs rightly. Its charge transition levels missed 12 by 0.29 eV (15%), the screened hybrid's by 0.27 (14%), and both ordered only 55% rightly. HSE06 had the measured type of doping in 24 of 26 cases, and the site, shape or spin in 10 of 14, some of them measured on thicker crystals, and two hosts' ionisation energies missed by 3% on average. Before doubtful measurements were set aside those were 25 of 29, 10 of 15 and, for three hosts, 6%. No formation energy was checked against a measurement. In r²SCAN+rVV10, and mostly in Mo and W dichalcogenides, a cell about twice as large moved formation energies and levels by 0.02 eV on average (under 1% of the mean energy or gap), though a shallow carrier's can move by 0.2. In that functional VASP repeated 49 formation energies to 0.02 eV on average (0.7% of their mean size), and 99 levels to under 0.01 eV (0.3% of the gap). In 59 cases from across this kind, a search with three times the starts found an HSE06 state that was over 0.1 eV lower (4% of a typical gap) at 10 of 195 charges, by up to 0.85 eV, though at none in a Mo or W dichalcogenide.", "definitions": "A defect counts as named while its guests stay near their sites and no other atom leaves its own by most of a bond. Other defects of the same atoms, such as swaps, weren't searched in full. Charge transition levels are thermodynamic, between the lowest shapes and spins found at each charge, and include the weakly screened energy of charging a sheet in vacuum. Of the band gaps, only the screened hybrid's and G₀W₀'s have that energy too, so a level just beyond another method's edge (a negative depth) can be inside a free sheet's gap. The screened hybrid's depths can be a few tenths of an eV too large, as its gap is mostly wider than G₀W₀'s and lacks spin–orbit coupling. A substrate or a dielectric would narrow the gap, and make donors and acceptors shallower. A carrier spreads over the cell if its mean weight on the outer half of the atoms is over 60% of that on all. A charge that is only such a carrier isn't counted, and a method that doesn't hold a charge has no value for its levels. A defect that is positive at mid-gap acts as a donor, and one that is negative as an acceptor, while a neutral one may still be a deep trap. There two charges are given where a level lies within 0.1 eV, and a neutral defect's spread carrier counts as given up. The screening length is 2π times the in-plane polarisability. One-electron levels are Kohn–Sham eigenvalues above that method's valence band, aligned by the far atoms with no charge correction. They're among the ten bands on either side of the last filled one, less those that spread over the cell. Without spin or spin–orbit coupling each holds two electrons. HSE06's solid reservoirs have r²SCAN+rVV10's cells, which are scaled to its own minimum unless they hold layers, chains or molecules. In a limit that is rich in one of the host's elements, the monolayer sets the other's, and no further compound is considered. A method in which the monolayer is unstable against its elements has no such limits. Heights count from the bent sheet, and nearest atoms are in Å from the defect's middle, with z along the normal. Moments are Hirshfeld's. A small v is a vacancy.", "notes": ["Sb_S(+1) ended with other moments in r²SCAN+rVV10 with spin–orbit coupling than it started with.", "At the charge +2, HSE06 didn't hold a further hole at the defect.", "At the charge -2, r²SCAN+rVV10 didn't hold a further electron at the defect."], "host_values": {"lattice_constants_Å": {"HSE06": [3.159], "r²SCAN+rVV10": [3.17], "rev-vdW-DF2": [3.173]}, "bonds_in_HSE06_Å": {"W–S": [2.4]}, "band_gap_eV": {"HSE06": 2.36, "screened hybrid": 2.93, "r²SCAN+rVV10": 1.97, "rev-vdW-DF2": 1.86, "r²SCAN+rVV10 with spin–orbit coupling": 1.71, "G₀W₀ from r²SCAN, on HSE06's structure": 2.7}, "valence_band_from_the_vacuum_eV": {"HSE06": -6.11, "screened hybrid": -6.43, "r²SCAN+rVV10": -5.95, "rev-vdW-DF2": -5.93, "r²SCAN+rVV10 with spin–orbit coupling": -5.72}, "static_screening_length_in_r²SCAN+rVV10_Å": 37.7, "formation_energy_eV_per_formula_unit": {"HSE06": -2.74, "r²SCAN+rVV10": -2.55, "rev-vdW-DF2": -2.49}}, "formation_energy_when_neutral_eV": {"from solid Sb (R-3m) and α-S": {"HSE06": 2.88, "r²SCAN+rVV10": 2.89, "rev-vdW-DF2": 2.75}, "on the two limits": "They are lower bounds, since a guest's own compounds with the host's elements may form first, which can raise them by several eV.", "W-rich, with Sb from solid Sb (R-3m)": {"HSE06": 1.51, "r²SCAN+rVV10": 1.62, "rev-vdW-DF2": 1.5}, "S-rich, with Sb from solid Sb (R-3m)": {"HSE06": 2.88, "r²SCAN+rVV10": 2.89, "rev-vdW-DF2": 2.75}}, "charge_with_the_Fermi_level_at_mid_gap": {"HSE06": "-1", "screened hybrid": "-1", "r²SCAN+rVV10": "-1", "rev-vdW-DF2": "-1"}, "charges_stable_within_the_gap": {"HSE06": [0, -1], "screened hybrid": [1, 0, -1]}, "charge_transition_levels": [{"transition": "(+1/0)", "from_the_vacuum_eV": {"HSE06": -6.21, "screened hybrid": -6.21, "r²SCAN+rVV10": -6.16, "rev-vdW-DF2": -6.16, "r²SCAN+rVV10 with spin–orbit coupling": -6.03}, "above_the_valence_band_eV": {"HSE06": -0.1, "screened hybrid": 0.22, "r²SCAN+rVV10": -0.21, "rev-vdW-DF2": -0.23, "r²SCAN+rVV10 with spin–orbit coupling": -0.31}, "below_the_conduction_band_eV": {"HSE06": 2.46, "screened hybrid": 2.71, "r²SCAN+rVV10": 2.18, "rev-vdW-DF2": 2.1, "r²SCAN+rVV10 with spin–orbit coupling": 2.02}}, {"transition": "(0/-1)", "from_the_vacuum_eV": {"HSE06": -5.22, "screened hybrid": -5.21, "r²SCAN+rVV10": -5.2, "rev-vdW-DF2": -5.22, "r²SCAN+rVV10 with spin–orbit coupling": -5.14}, "above_the_valence_band_eV": {"HSE06": 0.9, "screened hybrid": 1.22, "r²SCAN+rVV10": 0.75, "rev-vdW-DF2": 0.7, "r²SCAN+rVV10 with spin–orbit coupling": 0.58}, "below_the_conduction_band_eV": {"HSE06": 1.47, "screened hybrid": 1.71, "r²SCAN+rVV10": 1.22, "rev-vdW-DF2": 1.16, "r²SCAN+rVV10 with spin–orbit coupling": 1.13}}], "agreement_of_the_methods": "HSE06, r²SCAN+rVV10 and rev-vdW-DF2 agree on the sign of the formation energy from the elements, and span 0.14 eV, or 5% of the largest. HSE06, screened hybrid, r²SCAN+rVV10 and rev-vdW-DF2 agree on its charge at mid-gap. From the vacuum, the 4 functionals' (+1/0) levels span 0.05 eV, or 2% of HSE06's gap. From the vacuum, the 4 functionals' (0/-1) levels span 0.02 eV, or 1% of HSE06's gap.", "states": [{"charge": 1, "method": "HSE06", "net_spin_μB": 2, "structure": "One Sb lies 0.61 Å outwards from a site of S, with 3 W at 2.83 Å.", "largest_moments_μB": ["Sb 0.50", "W 0.21", "W 0.21", "W 0.21", "W 0.06", "W 0.06", "W 0.06"], "Bader_charges_e": ["Sb +0.31"], "one_electron_levels_in_the_gap_eV": {"HSE06": ["0.50 (×2): down, empty, 49% on W, 29% on S, 22% on Sb"], "r²SCAN+rVV10 with spin–orbit coupling": ["0.11 (×2): empty"]}, "charge_correction_eV": 0.8, "nearest_atoms": ["Sb 0.00 0.00 2.16", "W -1.57 0.90 -0.02", "W 0.00 -1.81 -0.02", "W 1.56 0.90 -0.02", "S 0.00 0.00 -1.57", "S -1.58 -2.73 1.55", "S -1.58 2.73 1.55", "S 1.58 -2.73 1.55", "S 3.15 0.00 1.55", "S 1.57 2.73 1.55", "S -3.15 0.00 1.55"], "next_states_found": [{"higher_by_eV": {"HSE06": 0.07}, "net_spin_μB": 0, "structure": "One Sb lies 0.59 Å outwards and 0.06 Å sideways from a site of S, with 3 W at 2.77 and 2.84 (×2) Å."}]}, {"charge": 0, "method": "HSE06", "net_spin_μB": 1, "structure": "One Sb lies 0.54 Å outwards from a site of S, with 3 W at 2.76 and 2.80 (×2) Å.", "largest_moments_μB": ["Sb 0.25", "W 0.20", "W 0.19"], "Bader_charges_e": ["Sb +0.18"], "one_electron_levels_in_the_gap_eV": {"HSE06": ["0.11: down, filled, 61% on W, 28% on S, 11% on Sb", "0.74: down, empty, 48% on W, 29% on S, 23% on Sb"], "r²SCAN+rVV10 with spin–orbit coupling": ["0.25: empty"]}, "nearest_atoms": ["Sb 0.00 0.00 2.12", "W -0.08 -1.84 0.01", "W -1.63 0.86 0.01", "W 1.57 0.91 0.04", "S -0.02 -0.01 -1.51", "S -1.60 2.70 1.57", "S 1.53 -2.73 1.57", "S -3.21 -0.04 1.57", "S -1.64 -2.76 1.57", "S 3.16 -0.01 1.58", "S 1.57 2.75 1.58"]}, {"charge": -1, "method": "HSE06", "net_spin_μB": 0, "structure": "One Sb lies 0.48 Å outwards from a site of S, with 3 W at 2.74 Å.", "Bader_charges_e": ["Sb +0.05"], "one_electron_levels_in_the_gap_eV": {"HSE06": ["0.30 (×2): filled, 55% on W, 29% on S, 17% on Sb"], "r²SCAN+rVV10 with spin–orbit coupling": ["0.05 (×2): filled", "0.24 (×2): filled"]}, "charge_correction_eV": 0.79, "nearest_atoms": ["Sb 0.00 0.00 2.08", "W 0.00 -1.85 0.05", "W -1.60 0.93 0.05", "W 1.60 0.93 0.05", "S 0.00 0.00 -1.45", "S 3.19 0.00 1.59", "S 1.59 2.76 1.59", "S -3.19 0.00 1.59", "S -1.59 -2.76 1.59", "S -1.59 2.76 1.59", "S 1.60 -2.76 1.59"]}], "run_times": ["r²SCAN+rVV10 single point in our DFT code (48 atoms): 13 s on 4 vCPUs (AMD EPYC).", "r²SCAN+rVV10 rough relaxations of the search, up to eight in turn, in our DFT code, 15 runs (48 atoms): 17 to 2,046 s each on 4 vCPUs (AMD EPYC, Intel Xeon).", "relaxations with a learned potential, and not DFT (48 atoms): 5 s on one shared H100.", "relaxations with the learned potential PET-MAD, and not DFT (48 atoms): 67 s on 16 vCPUs (Intel Xeon).", "r²SCAN+rVV10 single point in our DFT code, 5 runs (108 atoms): 21 to 58 s each on 16 vCPUs (AMD EPYC).", "r²SCAN+rVV10 relaxation in our DFT code, 6 runs (108 atoms): 39 to 323 s each on 16 vCPUs (AMD EPYC).", "HSE06 single point in our DFT code (108 atoms): 15 s on one H200.", "HSE06 relaxation in our DFT code, 4 runs (108 atoms): 12 to 18 s each on one H200.", "HSE06 relaxation in our DFT code, 2 runs (108 atoms): 18 to 21 s each on one H100.", "HSE06 search for a lower electronic state in our DFT code, 3 runs (108 atoms): 26 to 51 s each on one H100.", "r²SCAN+rVV10 search for a lower electronic state in our DFT code, 4 runs (108 atoms): 151 to 422 s each on 16 vCPUs (AMD EPYC).", "screened hybrid single point in our DFT code (108 atoms): 20 s on one H200.", "screened hybrid single point with a search for a lower electronic state in our DFT code, 3 runs (108 atoms): 30 to 73 s each on one H200.", "rev-vdW-DF2 single point in our DFT code (108 atoms): 19 s on 16 vCPUs (AMD EPYC).", "rev-vdW-DF2 relaxation with a search for a lower electronic state in our DFT code, 3 runs (108 atoms): 56 to 148 s each on 16 vCPUs (AMD EPYC).", "r²SCAN+rVV10 spin–orbit single point in our DFT code (108 atoms): 9 s on one H200.", "r²SCAN+rVV10 spin–orbit single point with a search for a lower electronic state in our DFT code, 3 runs (108 atoms): 14 to 40 s each on one H200.", "HSE06 search for a lower electronic state in our DFT code (108 atoms): 37 s on one H200."]}